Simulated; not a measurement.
{"formula": "Bi2CuPtO6", "space_group": "P2_1/c", "property": "phonon spectrum", "method": {"name": "harmonic phonons by finite displacements in r²SCAN", "program": "The DFT code for the forces and phonopy 4.13 for the interpolation, with our own scripts for the force constants and sums", "known_error": "In our tests of r²SCAN on magnetic insulators, mostly with a U, the highest optical frequency at Γ, without any longitudinal shift, was typically 1% from the measured one and at worst 35% (17 crystals), and the entropy, which lacks the spins' part, up to 22% too low (4)."}, "notes": ["The force constants are from frozen waves at 8 distinct wavevectors, on a superlattice that is at least 10 Å across.", "Its magnetic state has less symmetry than its space group, as has any distortion that comes with it, which can split modes, and where it makes two kinds of one named point, the softer is listed.", "The sums over the modes are given whether or not the crystal survives to each temperature, and leave out anharmonicity, thermal expansion and the spins' part.", "An instability between the calculated wavevectors could be missed, as could a weak one to a uniform strain.", "The Debye temperature is that of a Debye spectrum with the same mean frequency, and can lie far from the usual one, which rests on the sound waves.", "Wavevectors q are in the reciprocal axes of the conventional cell.", "The vibrations are calculated without spin–orbit coupling, which can shift them with such heavy atoms.", "The remaining notes are on the crystal's structure and ground state.", "r²SCAN binds monovalent Cu in oxides too weakly against divalent Cu and the metal, by about 0.1 eV for each Cu atom in our test against measurement. So it makes Cu₂O unstable against CuO and Cu, though the real one is stable.", "r²SCAN can choose the wrong magnetic order, or give one to a crystal that really has none."], "caution": "Some of these results are doubtful; see the notes after them.", "structure": {"cell": {"a": 5.441, "b": 5.394, "c": 10.367, "beta": 120.7}, "sites": [["Bi", "4e", 0.2164, 0.0525, 0.7127], ["Cu", "2a", 0, 0, 0], ["Pt", "2d", 0.5, 0, 0.5], ["O", "4e", 0.1812, 0.6901, 0.0011], ["O", "4e", 0.1975, 0.0589, 0.2837], ["O", "4e", 0.347, 0.2175, 0.071]], "relaxed_in": "r²SCAN", "starting_structure": "a calculated one from the Alexandria database"}, "values": {"has_imaginary_modes": false, "highest_frequency_cm-1": 649, "optical_frequencies_at_gamma_cm-1": [67, 68, 75, 75, 94, 97, 101, 111, 111, 111, 113, 117, 131, 136, 142, 144, 159, 208, 221, 223, 238, 246, 264, 265, 294, 298, 298, 301, 312, 320, 324, 333, 342, 366, 372, 375, 390, 392, 401, 410, 419, 419, 447, 474, 477, 489, 493, 524, 528, 530, 554, 569, 581, 619, 619, 625, 626], "frequencies_at_zone_boundary_cm-1": {"q = (0, 0, 1/2)": [40, 40, 41, 41, 50, 50, 98, 98, 99, 99, 105, 105, 112, 112, 116, 116, 146, 146, 162, 162, 218, 218, 237, 237, 259, 259, 270, 270, 304, 304, 310, 311, 323, 323, 343, 344, 370, 370, 381, 382, 400, 400, 417, 417, 440, 440, 481, 481, 497, 497, 526, 526, 561, 561, 579, 579, 619, 619, 626, 626], "q = (1/2, 0, 0)": [49, 56, 60, 74, 76, 80, 84, 86, 89, 95, 99, 101, 112, 114, 120, 125, 140, 149, 174, 174, 185, 192, 214, 223, 236, 244, 260, 292, 294, 310, 321, 326, 332, 339, 341, 351, 358, 361, 372, 375, 382, 392, 422, 437, 437, 454, 464, 479, 494, 502, 522, 530, 545, 549, 572, 581, 615, 618, 646, 648], "q = (0, 1/2, 1/2)": [50, 50, 56, 56, 61, 61, 93, 93, 98, 98, 103, 103, 129, 129, 135, 135, 153, 153, 170, 170, 173, 173, 224, 224, 248, 248, 286, 286, 307, 307, 319, 319, 327, 328, 338, 338, 355, 355, 372, 373, 397, 397, 409, 409, 463, 463, 465, 465, 485, 485, 539, 539, 545, 545, 580, 580, 619, 619, 640, 640], "q = (0, 1/2, 0)": [51, 51, 60, 60, 68, 68, 89, 89, 94, 94, 108, 108, 123, 123, 140, 140, 153, 153, 168, 168, 176, 176, 234, 234, 247, 247, 262, 262, 305, 305, 316, 316, 328, 328, 351, 351, 361, 361, 370, 371, 394, 395, 415, 415, 447, 447, 482, 482, 491, 491, 528, 528, 551, 551, 576, 577, 618, 618, 640, 640], "q = (1/2, 1/2, 1/2)": [51, 51, 69, 69, 75, 75, 81, 81, 88, 88, 104, 104, 111, 111, 127, 127, 142, 142, 170, 170, 191, 191, 232, 232, 263, 263, 264, 264, 309, 309, 315, 315, 335, 336, 340, 340, 361, 361, 374, 375, 400, 400, 440, 440, 453, 453, 476, 476, 505, 505, 531, 531, 540, 540, 579, 579, 608, 608, 634, 634], "q = (1/2, 0, 1/2)": [52, 52, 66, 66, 71, 71, 88, 88, 97, 97, 102, 102, 113, 113, 129, 129, 140, 140, 171, 171, 191, 191, 217, 217, 247, 247, 270, 271, 296, 297, 320, 320, 328, 328, 350, 350, 367, 367, 374, 374, 394, 394, 418, 418, 438, 439, 484, 484, 492, 492, 527, 527, 554, 554, 570, 570, 615, 615, 647, 647], "q = (1/2, 1/2, 0)": [54, 54, 61, 61, 72, 72, 85, 85, 90, 90, 106, 106, 115, 115, 131, 131, 138, 138, 170, 170, 187, 187, 223, 223, 251, 251, 266, 266, 307, 308, 319, 319, 336, 336, 351, 351, 357, 357, 386, 386, 391, 391, 431, 432, 451, 451, 488, 488, 505, 505, 525, 525, 546, 546, 578, 579, 609, 609, 634, 634]}, "dispersion_cm-1": {"(ζ, 0, 0)": {"ζ = 0": [0, 0, 0, 67, 68, 75, 75, 94, 97, 101, 111, 111, 111, 113, 117, 131, 136, 142, 144, 159, 208, 221, 223, 238, 246, 264, 265, 294, 298, 298, 301, 312, 320, 324, 333, 342, 366, 372, 375, 390, 392, 401, 410, 419, 419, 447, 474, 477, 489, 493, 524, 528, 531, 554, 569, 581, 619, 619, 625, 626], "ζ = 1/4*": [31, 39, 49, 62, 70, 79, 89, 91, 96, 97, 101, 108, 109, 112, 128, 132, 133, 135, 153, 155, 206, 212, 228, 235, 238, 253, 254, 286, 288, 308, 312, 321, 327, 329, 341, 354, 356, 364, 374, 375, 399, 401, 415, 422, 427, 446, 475, 475, 491, 495, 530, 535, 537, 556, 572, 574, 607, 612, 644, 644], "ζ = 1/2": [49, 56, 60, 74, 76, 80, 84, 86, 89, 95, 99, 101, 112, 114, 120, 125, 140, 149, 174, 174, 185, 192, 214, 223, 236, 244, 260, 292, 294, 310, 321, 326, 332, 339, 341, 351, 358, 361, 372, 375, 382, 392, 422, 437, 437, 454, 464, 479, 494, 502, 522, 530, 545, 549, 572, 581, 615, 618, 646, 648]}, "(0, ζ, 0)": {"ζ = 0": [0, 0, 0, 67, 68, 75, 75, 94, 97, 101, 111, 111, 111, 113, 117, 131, 136, 142, 144, 159, 208, 221, 223, 238, 246, 264, 265, 294, 298, 298, 301, 312, 320, 324, 333, 342, 366, 372, 375, 390, 392, 401, 410, 419, 419, 447, 474, 477, 489, 493, 524, 528, 531, 554, 569, 581, 619, 619, 625, 626], "ζ = 1/4*": [34, 34, 35, 64, 72, 81, 82, 87, 90, 101, 105, 113, 116, 128, 128, 134, 138, 146, 150, 156, 202, 208, 220, 247, 249, 256, 257, 267, 299, 307, 314, 315, 325, 327, 334, 346, 367, 370, 372, 376, 393, 405, 413, 415, 431, 465, 466, 482, 485, 490, 523, 530, 541, 552, 573, 579, 617, 620, 634, 634], "ζ = 1/2": [51, 51, 60, 60, 68, 68, 89, 89, 94, 94, 108, 108, 123, 123, 140, 140, 153, 153, 168, 168, 176, 176, 234, 234, 247, 247, 262, 262, 305, 305, 316, 316, 328, 328, 351, 351, 361, 361, 370, 371, 394, 395, 415, 415, 447, 447, 482, 482, 491, 491, 528, 528, 551, 551, 576, 577, 618, 618, 640, 640]}, "(0, 0, ζ)": {"ζ = 0": [0, 0, 0, 67, 68, 75, 75, 94, 97, 101, 111, 111, 111, 113, 117, 131, 136, 142, 144, 159, 208, 221, 223, 238, 246, 264, 265, 294, 298, 298, 301, 312, 320, 324, 333, 342, 366, 372, 375, 390, 392, 401, 410, 419, 419, 447, 474, 477, 489, 493, 524, 528, 531, 554, 569, 581, 619, 619, 625, 626], "ζ = 1/4*": [21, 22, 22, 59, 59, 67, 88, 96, 96, 103, 107, 109, 111, 114, 115, 122, 139, 150, 156, 159, 215, 220, 228, 240, 243, 264, 267, 289, 300, 301, 306, 312, 317, 329, 340, 341, 367, 375, 376, 384, 395, 400, 414, 418, 428, 445, 478, 480, 492, 498, 522, 529, 538, 557, 574, 587, 619, 619, 626, 626], "ζ = 1/2": [40, 40, 41, 41, 50, 50, 98, 98, 99, 99, 105, 105, 112, 112, 116, 116, 146, 146, 162, 162, 218, 218, 237, 237, 259, 259, 270, 270, 304, 304, 310, 311, 323, 323, 343, 344, 370, 370, 381, 382, 400, 400, 417, 417, 440, 440, 481, 481, 497, 497, 526, 526, 561, 561, 579, 579, 619, 619, 626, 626]}}, "density_of_states": {"bin_width_cm-1": 40, "percent_of_modes": [1, 8, 13, 9, 4, 5, 6, 7, 8, 9, 4, 5, 5, 7, 3, 5, 2]}, "mean_frequency_cm-1": 304, "mean_frequency_by_element_cm-1": {"Bi": 103, "Cu": 195, "Pt": 191, "O": 409}, "debye_temperature_of_the_mean_frequency_K": 584, "widest_gap_cm-1": 19, "branch_groups": [{"branches": 50, "range_cm-1": [0, 511], "kinetic_energy_percent": {"O": 53, "Bi": 24, "Cu": 12, "Pt": 11}}, {"branches": 6, "range_cm-1": [519, 588], "kinetic_energy_percent": {"O": 96}}, {"branches": 4, "range_cm-1": [607, 649], "kinetic_energy_percent": {"O": 96}}], "zero_point_energy_meV_per_atom": 56.6, "vibrational_free_energy_meV_per_atom": {"50 K": 56, "100 K": 54, "200 K": 41, "298 K": 20, "600 K": -81, "1000 K": -272}, "vibrational_entropy_J_per_K_mol_atoms": {"50 K": 2.7, "100 K": 7.5, "200 K": 16.5, "298 K": 23.9, "600 K": 39.4, "1000 K": 51.7}, "isochoric_heat_capacity_J_per_K_mol_atoms": {"50 K": 4.6, "100 K": 9.6, "200 K": 16.7, "298 K": 20.2, "600 K": 23.5, "1000 K": 24.4}, "isochoric_specific_heat_at_298_K_J_per_g_K": 0.262, "mean_on_site_force_constant_N_per_m": {"Bi": 178, "Cu": 178, "Pt": 632, "O": 175}, "rms_displacement_along_one_axis_at_298_K_Å": null, "rms_displacement_along_one_axis_at_0_K_Å": null, "rms_displacement_by_axis_at_298_K_Å": null}, "ground_state": {"method": "r²SCAN", "program": "dft", "energy_above_hull_meV_per_atom": 72, "magnetic_order": "antiferromagnetic"}, "notes_on_the_results": {"notes": ["No Born charges could be had, so the LO–TO splitting is left out near Γ, and the top of each band of modes may be too low. So may the highest frequency, and any gap between the bands may be too wide or not be real.", "No mode is imaginary at the wavevectors that were calculated. Between them the interpolation dips to 10i cm⁻¹ in a few modes, which is probably its own error. Calculated directly at q = (0, 1/8, 1/4), where it gave 7i, the lowest mode is 14 cm⁻¹. At its other dips, calculated directly, the lowest mode is 14 cm⁻¹ at q = (0, 1/8, 1/4).", "The zone's boundary is listed only where a wave doubles the cell. The softest mode there has 56% of its kinetic energy on Bi, 22% on Pt and 14% on O.", "The displacements are unsettled and may be far off, and the sums at 50 to 200 K are less sure than the rest, since they rest on the longest waves, which the interpolation makes too soft.", "The forces are those of its calculated antiferromagnetic order at 0 K.", "The dispersion's lines are in the reciprocal axes of the conventional cell, and run from Γ up to the wave that doubles the primitive cell. A point with * is interpolated, which is least sure for the lowest branches, and can make a real mode imaginary. The moments make some equivalent directions unlike. Each line is only one of those, and its indices don't say which. Here the interpolation may well make the lowest modes too soft. Without the LO–TO splitting, its longitudinal modes may be too low at ζ = 0, and any interpolated point is less sure.", "The remaining notes are on the crystal's structure and ground state.", "The ground state's band edges weren't searched for again with spin–orbit coupling, so its gap with that may be too wide.", "Without a U, the gap in r²SCAN of a compound with moments on an open d shell can be several times too narrow."]}, "run_times": {"this_property": ["r²SCAN single point, 290 runs (spin-polarised): from 86 s (40 atoms, 144 k-points) to 56 min (80 atoms, 64 k-points) on 16 vCPUs, summing to 55 h.", "r²SCAN single point, 30 runs (320 atoms, 18 k-points, spin-polarised): 29 to 84 min each on 32 vCPUs, summing to 27 h.", "PBEsol+U single point, 4 runs (40 atoms, spin-polarised): from 16 s (24 k-points) to 53 s (96 k-points) on 16 vCPUs (Intel Xeon), summing to 2.8 min.", "PBEsol+U search for the lowest filling of the orbitals (40 atoms, 9 k-points, spin-polarised, light settings): 74 s on 4 vCPUs (Intel Xeon).", "PBEsol+U relaxation (40 atoms, 36 k-points, spin-polarised, 8 steps): 97 s on 16 vCPUs (Intel Xeon).", "PBEsol+U single point with band energies, 2 runs (40 atoms, 90 k-points, spin-polarised): 1.9 min (bands at 37 k-points) and 2.6 min (bands at 155 k-points) on 16 vCPUs (Intel Xeon).", "phonopy, phonon spectrum and thermal properties from given force constants (20 atoms): 2 s on 4 vCPUs (AMD EPYC).", "phonopy, phonon density of states from given force constants (20 atoms): 1 s on 4 vCPUs (AMD EPYC).", "phonopy, phonon dispersion from given force constants (20 atoms): 1 s on 4 vCPUs (AMD EPYC).", "Together these used 1730 vCPU-hours."]}}